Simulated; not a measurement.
{"formula": "Sr3TaAs3O", "space_group": "Pnma", "property": "effective masses", "method": {"name": "r²SCAN+rVV10 without spin–orbit coupling or phonons, as the bare bands' conductivity masses, averaged over each edge's carriers at 300 K", "program": "The DFT code and BoltzTraP2 26.3.1", "known_error": "In our tests against HSE06 with spin–orbit coupling, r²SCAN's mean masses were 8% off for the electrons of 12 semiconductors and 13% off for the holes of nine, which were mostly too light."}, "notes": ["A carrier's mass is the harmonic mean over directions.", "The distance to the next band is the least at one k-point, among the states within 0.1 eV of the edge.", "Spin–orbit coupling on its heavy atoms can change the masses markedly.", "Coordinates of k are in the reciprocal axes of the conventional cell.", "The remaining notes are on the crystal's structure and ground state.", "The gap in r²SCAN+rVV10 is typically 20 to 30% too narrow, by our tests."], "values": {"electron_mass_mₑ": 0.78, "electron_masses_by_direction_mₑ": {"along a": 0.66, "along b": 0.72, "along c": 1.1}, "electron_density_of_states_mass_mₑ": 1.7, "effective_density_of_conduction_states_at_300_K_per_cm3": 5.6e+19, "conduction_bottom_at": "near k = (0, 0.35, 0.16)", "distance_to_the_next_conduction_band_eV": 0.0, "hole_mass_mₑ": 1.0, "hole_masses_by_direction_mₑ": {"along c": 0.72, "along a": 0.82, "along b": 3.8}, "hole_density_of_states_mass_mₑ": 1.6, "effective_density_of_valence_states_at_300_K_per_cm3": 5.1e+19, "valence_top_at": "near k = (0, 0.17, 0)", "distance_to_the_next_valence_band_eV": 0.0}, "structure": {"cell": {"a": 6.392, "b": 10.68, "c": 12.94}, "sites": [["Sr", "4c", 0.2321, 0.25, 0.1287], ["Sr", "8d", 0.2471, 0.5436, 0.3717], ["Ta", "4c", 0.1584, 0.25, 0.5488], ["As", "4c", 0.2366, 0.25, 0.3642], ["As", "8d", 0.2378, 0.5481, 0.1238], ["O", "4c", 0.3657, 0.25, 0.9456]], "relaxed_in": "r²SCAN+rVV10", "starting_structure": "a measured one from the Crystallography Open Database"}, "ground_state": {"method": "r²SCAN+rVV10", "program": "dft", "energy_above_hull_meV_per_atom": 0, "magnetic_order": "none"}, "run_times": {"this_property": ["r²SCAN+rVV10 single point with band energies, 7 runs (32 atoms, 12 k-points): from 13 s (bands at 2 k-points) to 2.6 min (bands at 320 k-points) on 16 vCPUs (AMD EPYC), summing to 9.9 min.", "BoltzTraP2, band interpolation and Boltzmann transport (32 atoms, 14 bands, 583 irreducible k-points): 9 s on 4 vCPUs (AMD EPYC).", "Together these used 2.7 vCPU-hours."]}}